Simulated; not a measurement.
{"formula": "Ti9Ni2Ru18B8", "space_group": "P4/mbm", "property": "orbital make-up of the electronic states", "method": {"name": "r²SCAN, with Löwdin's projections of the states", "program": "our DFT code", "known_error": "In our tests on 61 crystals, our DFT code and VASP agreed within 0.05 eV on a centre and 1 point on a share nine times in ten, but another choice of orbitals often changes a share by 10 to 60% of itself, and typically moves a centre by 0.1 eV, or by 0.3 for an early metal's d and 0.7 for a metal's p."}, "notes": ["Our DFT code projects the states on free atoms' orbitals, made orthogonal by Löwdin's method, and our own script averages over energy, so counts and shares are approximate.", "A shell's centre is the mean energy of the middle 80% of its filled states, over all its element's atoms, and its marks are the means around their 10% and 90% points. Its count includes its share of the bonds, so a formally empty shell has one too.", "Energies are from the Fermi level, and states are counted down to −12 eV, or −17 for Ti 3d and B 2p. A shell may have gaps between its marks, so its centre is a mean and needn't be a level. Weight in a distant band can pull a mark far out, and the centre too.", "Densities of states are of both spins, and are converged to about 5%, except beside narrow peaks and in dips. Those at the Fermi level are averaged over about 0.1 eV, so beside a steep edge they take in its tail.", "The rest of the states lies in shells that aren't named, such as most elements' outer s, or in no orbital, as between the atoms. Most metals' empty p shells aren't projected on, so their neighbours' counts and shares take in part of that weight.", "The remaining notes are on the crystal's structure and ground state.", "r²SCAN can give a metal moments that are too large, or that the real one lacks, and can choose the wrong order."], "caution": "The crystal's structure or ground state is in some doubt; see the notes after the results.", "values": {"filled_shells": {"Ti 3d": {"electrons_per_atom": 2.7, "centre_eV": -2.24, "lower_mark_eV": -4.6, "upper_mark_eV": -0.6}, "Ni 3d": {"electrons_per_atom": 8.6, "centre_eV": -2.27, "lower_mark_eV": -4.1, "upper_mark_eV": -0.7}, "Ru 4d": {"electrons_per_atom": 7.3, "centre_eV": -2.88, "lower_mark_eV": -5.5, "upper_mark_eV": -0.8}, "B 2p": {"electrons_per_atom": 2.5, "centre_eV": -4.35, "lower_mark_eV": -6.2, "upper_mark_eV": -1.3}}, "states_at_the_fermi_level_per_eV_per_atom": 0.43, "mean_states_per_eV_per_atom_in_ranges_from_the_fermi_level": {"−1.5 to 0 eV": 0.92, "−0.3 to 0 eV": 0.48, "0 to 0.3 eV": 0.37, "0 to 1.5 eV": 0.51}, "shares_at_the_fermi_level_percent": {"Ru 4d": 51, "Ti 3d": 17, "Ni 3d": 14, "B 2p": 6, "the rest": 12}, "states_at_the_fermi_level_per_eV_per_atom_of_its_element": {"Ti 3d": 0.29, "Ni 3d": 1.1, "Ru 4d": 0.45, "B 2p": 0.11}}, "structure": {"cell": {"a": 17.468, "c": 2.98}, "sites": [["Ti", "2a", 0, 0, 0], ["Ti", "4g", 0.1714, 0.6714, 0], ["Ti", "4g", 0.3023, 0.8023, 0], ["Ti", "8i", 0.0354, 0.8121, 0], ["Ni", "4g", 0.0487, 0.5487, 0], ["Ru", "4h", 0.4198, 0.9198, 0.5], ["Ru", "8j", 0.0518, 0.6691, 0.5], ["Ru", "8j", 0.0688, 0.0988, 0.5], ["Ru", "8j", 0.0812, 0.2557, 0.5], ["Ru", "8j", 0.168, 0.7893, 0.5], ["B", "8i", 0.0369, 0.337, 0], ["B", "8i", 0.1207, 0.1704, 0]], "relaxed_in": "r²SCAN", "starting_structure": "a calculated one from the Materials Project"}, "ground_state": {"method": "r²SCAN", "program": "our DFT code", "energy_above_hull_meV_per_atom": 37, "magnetic_order": "ferromagnetic", "kind_of_order_is_decided_in_this_method": false}, "notes_on_the_results": {"notes": ["Within 1.5 eV of the Fermi level the density of states, per eV and atom and averaged over about 0.1 eV, is highest (1.32) at the upper end of that range. Within 1.5 eV of the Fermi level it is lowest (0.28) at +0.75 eV.", "The remaining notes are on the crystal's structure and ground state.", "The magnetic order is undecided, since the lowest states are too close to rank with confidence."]}, "run_times": {"this_property": ["Our DFT code, r²SCAN single point with density of states (74 atoms, 108 k-points, 352-point k-mesh for the density of states, spin-polarised): 40 min on 16 vCPUs (Intel Xeon)."]}}